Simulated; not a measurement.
{"material": "amorphous SiO₂/largely crystalline HfO₂ with an oxide layer of 75% Sc and 25% P", "family": "dipole layers between amorphous silica and largely crystalline hafnia", "design": {"dopant": "P", "codopant": "Sc", "share": 75}, "added_cations_1e14_per_cm2": {"P": 1.81, "Sc": 5.44}, "method": "Learned potentials made this structure. NEP89 quenched the two films, and PET-MAD relaxed them, and then, with every mass set to 25 u, melted the middle of the stack at 5000 K, held it at 3200 K for 4.5 ps, cooled it to 1400 K in 9 ps and then to 100 K, and relaxed it. r²SCAN at 500 eV (PAW, Γ point, dipole correction) then relaxed it for up to 12 steps, towards 0.12 eV/Å. Atoms tagged 0 stayed where the potentials put them, and those tagged 2 moved as one body. The undoped stacks' and crystalline oxides' values were calculated beforehand in the DFT code, with the same PAW files. A threshold shift is the vacuum step of a blank, which is the same stack with a layer of HfO₂, less this stack's. In trials with P alone, no chain of bonds joined the silica to the hafnia in 3 of 16 cells. The shift of such a cell is that of two separate faces with the oxide between them, and not of a bonded gate stack.", "check_against_measurements": "This method missed its check: for six elements, differences between mean shifts were 0.32 V off, where 0.25 was allowed and predicting no change gives 0.44. That supports a large change's direction, and not its size. The other quantities are unchecked. No measured shift was compared for P. Measured with Sc alone, in other stacks: −0.05 V for a whole film of its oxide, with fixed charge taken out (Adachi et al., ECS Transactions 11(4), 157, 2007).", "limits": "There is no silicon channel, gate metal or fixed charge, and the layer was put at the interface by hand. The potentials have no explicit long-range electrostatics. PET-MAD's energies favour large dipoles more than r²SCAN's do, so it probably exaggerates differences between layers. The slab's free faces can set its gap. The melt's height is fixed by an assumed volume for each oxide, which the added thickness mostly repeats.", "note": "This is one small glass. Its step scatters from glass to glass by 0.6 to 1.2 V, depending on the layer, so only the mean of many is a prediction. A state's shares are as the DFT code divides it among the atoms, and another division would give other shares.", "zero_of_the_shifts": "The blank only adds HfO₂ to HfO₂, which should shift nothing, yet its vacuum step lies 0.26 ± 0.05 V from that of the stack with no layer, for an unknown cause. So the zero of these shifts is unsure by about that much, and those from the blank were mostly more negative than the measured ones. This layer's mean shift is negative from the blank and positive from the stack with no layer, so the calculation doesn't show which way it moves a threshold.", "threshold_shift_of_all_cells_V": {"mean": -0.219, "standard_error": 0.077, "cells": 128, "mean_from_the_stack_with_no_layer": 0.046}, "r2SCAN": {"vacuum_step_hafnia_less_silica_eV": -0.273, "slab_gap_eV": 3.684, "highest_filled_state_shares": {"Si": 0.0, "O": 0.94, "Hf": 0.03, "Sc": 0.03, "P": 0.0}, "lowest_empty_state_shares": {"Si": 0.01, "O": 0.23, "Hf": 0.03, "Sc": 0.73, "P": 0.01}, "threshold_shift_V": -1.145, "largest_force_left_eV_per_angstrom": 0.112, "dopants": {"P": {"effective_coordination_number": 3.95, "oxygen_bond_angstrom": 1.537, "share_of_its_oxygens_on_Si": 0.12, "share_of_its_oxygens_on_Hf": 0.5}, "Sc": {"effective_coordination_number": 4.89, "oxygen_bond_angstrom": 2.068, "share_of_its_oxygens_on_Si": 0.33, "share_of_its_oxygens_on_Hf": 0.62}}, "Si_O_Si_bridges": 43, "oxygens_on_one_Si": 10, "O_O_bonds": 0}, "structure_from_the_learned_potentials": {"cell_angstrom": [10.5, 10.5, 29.0], "elements": "Si O O Si Si Si Si O O Si Si O Si O O O O O O Si O O Si O O O O Si O Si O Si O O O O O O Si O O O Si O Si O Si Si O Si O Si Si O O Si O O O O O O O Si O Si O O O O O O O O O Hf Hf Hf O O O Hf O Hf O Hf O Hf Hf Hf O O O Hf O O Hf Hf O O Hf Hf O O O Hf O O Hf O O Hf O O O O O Hf Hf O O Hf O O Hf O O Hf Hf O O O O O O O O O O O Hf O O O Sc O O O O O O O Sc O Sc O Sc O Sc O O P Sc O P O", "tags": "0001100000110101011101100110010111110111010011111000110111100100101010101212122222122221221121121121212111221112112121221122122221112112112111221111111111111111111111", "positions_angstrom": [[0.76, 0.581, 5.835], [4.452, 4.374, 8.001], [8.65, 3.185, 6.724], [9.436, 0.3, 13.078], [10.015, 3.389, 10.151], [4.683, 7.5, 6.534], [5.706, 1.906, 5.927], [0.191, 9.733, 6.541], [2.17, 0.05, 5.182], [8.631, 1.666, 6.135], [6.346, 7.105, 10.599], [6.485, 8.65, 11.221], [9.533, 9.768, 7.684], [5.819, 4.834, 16.54], [4.379, 6.017, 5.921], [0.173, 1.943, 9.794], [1.183, 1.844, 6.76], [1.695, 0.129, 11.019], [8.237, 5.167, 13.788], [7.529, 2.24, 11.906], [5.341, 3.475, 5.662], [5.483, 10.128, 9.401], [7.127, 3.916, 16.852], [3.704, 10.429, 7.437], [3.813, 7.754, 7.89], [2.812, 8.57, 10.119], [0.644, 4.294, 10.909], [9.352, 4.511, 7.328], [2.787, 3.875, 6.024], [1.888, 7.038, 13.32], [4.206, 8.718, 5.544], [6.847, 5.064, 12.995], [10.31, 9.927, 9.116], [6.867, 5.991, 11.626], [8.244, 1.473, 13.225], [6.609, 0.96, 11.36], [7.197, 1.58, 5.384], [3.477, 0.046, 18.481], [3.573, 3.422, 9.103], [4.778, 6.861, 10.222], [8.646, 0.603, 7.377], [9.662, 0.184, 11.501], [1.56, 3.396, 6.971], [2.054, 3.38, 8.516], [3.448, 7.28, 9.394], [5.873, 4.953, 20.241], [2.056, 5.103, 10.777], [2.761, 9.479, 11.425], [2.278, 6.142, 9.516], [7.62, 7.162, 7.683], [9.89, 1.242, 5.141], [4.726, 0.668, 8.467], [5.755, 10.094, 11.006], [3.34, 4.097, 10.572], [8.622, 8.436, 7.68], [0.247, 0.417, 10.316], [7.194, 6.935, 9.227], [4.024, 1.868, 9.365], [5.558, 6.811, 18.436], [9.582, 4.357, 8.924], [0.354, 4.46, 6.692], [3.067, 2.9, 15.091], [4.675, 0.869, 5.207], [4.265, 4.461, 6.376], [8.661, 2.924, 10.971], [3.661, 10.243, 5.812], [5.57, 5.525, 13.85], [8.454, 5.859, 7.099], [2.134, 6.002, 12.12], [5.608, 1.663, 7.544], [6.653, 3.435, 12.536], [6.298, 7.531, 6.796], [5.06, 1.663, 20.25], [6.608, 1.571, 23.856], [9.841, 7.059, 17.041], [5.17, 1.57, 22.33], [4.712, 8.74, 18.403], [10.425, 5.066, 22.326], [6.282, 10.319, 22.044], [9.053, 5.064, 23.794], [3.756, 6.826, 21.851], [10.42, 1.57, 22.328], [6.416, 3.286, 18.278], [5.167, 8.572, 22.336], [3.754, 10.323, 21.848], [7.755, 10.319, 23.428], [9.014, 3.31, 21.843], [1.939, 6.605, 20.071], [7.758, 6.818, 23.429], [7.758, 3.315, 23.426], [9.024, 3.168, 18.761], [8.261, 5.434, 19.459], [3.797, 8.575, 23.808], [10.031, 5.152, 18.33], [1.273, 6.505, 18.25], [9.008, 6.82, 21.844], [1.883, 10.075, 19.782], [7.422, 10.232, 19.868], [1.356, 8.57, 23.856], [8.431, 4.865, 16.82], [2.505, 6.82, 23.433], [2.023, 3.672, 16.759], [6.291, 3.318, 22.035], [0.92, 3.601, 18.386], [7.63, 1.581, 20.42], [4.859, 1.5, 18.388], [1.042, 3.318, 22.035], [6.614, 5.066, 23.856], [7.523, 3.485, 20.092], [7.074, 10.033, 15.248], [7.405, 2.667, 15.903], [2.507, 3.318, 23.43], [0.843, 1.854, 16.595], [0.499, 8.59, 20.138], [1.034, 6.82, 22.042], [5.762, 8.641, 20.245], [1.032, 10.321, 22.042], [4.664, 4.838, 18.463], [2.503, 10.321, 23.432], [9.049, 8.57, 23.799], [0.243, 5.371, 20.261], [0.848, 0.028, 15.819], [3.798, 1.57, 23.805], [3.763, 3.316, 21.847], [10.346, 1.728, 18.467], [6.283, 6.821, 22.045], [1.361, 5.067, 23.856], [10.419, 8.571, 22.328], [5.174, 5.067, 22.332], [9.448, 9.589, 15.993], [4.601, 8.216, 16.338], [8.211, 8.307, 19.42], [9.004, 10.321, 21.842], [3.676, 3.094, 17.933], [0.755, 1.291, 20.141], [6.609, 8.569, 23.859], [6.103, 10.303, 18.286], [3.045, 8.302, 19.48], [1.356, 1.573, 23.857], [0.855, 10.161, 17.986], [6.937, 6.828, 19.945], [3.254, 5.26, 19.686], [3.802, 5.069, 23.801], [9.048, 1.565, 23.801], [3.482, 8.931, 14.922], [3.242, 5.441, 16.74], [7.949, 7.668, 15.178], [4.88, 1.375, 16.128], [3.104, 6.945, 14.428], [2.861, 0.428, 14.975], [2.269, 8.616, 12.763], [0.545, 6.889, 14.183], [6.602, 1.407, 14.776], [4.793, 1.54, 13.757], [4.774, 6.154, 15.496], [0.193, 0.581, 13.993], [9.816, 8.722, 18.278], [1.82, 8.77, 15.879], [1.487, 6.749, 16.301], [8.769, 9.388, 13.573], [4.28, 10.03, 11.764], [3.871, 1.629, 14.964], [9.262, 6.003, 15.242], [8.942, 0.163, 18.598], [8.283, 9.119, 15.056], [0.571, 4.926, 16.09]]}, "structure_after_r2SCAN": {"cell_angstrom": [10.5, 10.5, 29.0], "elements": "Si O O Si Si Si Si O O Si Si O Si O O O O O O Si O O Si O O O O Si O Si O Si O O O O O O Si O O O Si O Si O Si Si O Si O Si Si O O Si O O O O O O O Si O Si O O O O O O O O O Hf Hf Hf O O O Hf O Hf O Hf O Hf Hf Hf O O O Hf O O Hf Hf O O Hf Hf O O O Hf O O Hf O O Hf O O O O O Hf Hf O O Hf O O Hf O O Hf Hf O O O O O O O O O O O Hf O O O Sc O O O O O O O Sc O Sc O Sc O Sc O O P Sc O P O", "tags": "0001100000110101011101100110010111110111010011111000110111100100101010101212122222122221221121121121212111221112112121221122122221112112112111221111111111111111111111", "positions_angstrom": [[0.76, 0.581, 5.835], [4.452, 4.374, 8.001], [8.65, 3.185, 6.724], [9.438, 0.373, 13.047], [10.036, 3.419, 10.158], [4.683, 7.5, 6.534], [5.706, 1.906, 5.927], [0.191, 9.733, 6.541], [2.17, 0.05, 5.182], [8.631, 1.666, 6.135], [6.361, 7.172, 10.604], [6.51, 8.715, 11.224], [9.533, 9.768, 7.684], [5.931, 4.986, 16.476], [4.379, 6.017, 5.921], [0.164, 1.976, 9.756], [1.183, 1.844, 6.76], [1.707, 0.198, 10.97], [8.274, 5.224, 13.765], [7.521, 2.31, 11.887], [5.341, 3.475, 5.662], [5.51, 10.134, 9.376], [7.21, 4.029, 16.773], [3.704, 10.429, 7.437], [3.813, 7.754, 7.89], [2.819, 8.64, 10.063], [0.676, 4.325, 10.899], [9.352, 4.511, 7.328], [2.787, 3.875, 6.024], [1.948, 7.126, 13.278], [4.206, 8.718, 5.544], [6.887, 5.144, 12.973], [10.31, 9.944, 9.107], [6.927, 6.064, 11.602], [8.21, 1.506, 13.191], [6.613, 1.038, 11.296], [7.197, 1.58, 5.384], [3.576, 0.221, 18.457], [3.573, 3.424, 9.105], [4.785, 6.932, 10.251], [8.646, 0.603, 7.377], [9.668, 0.24, 11.472], [1.56, 3.396, 6.971], [2.054, 3.38, 8.516], [3.459, 7.321, 9.405], [5.959, 5.119, 20.168], [2.09, 5.134, 10.784], [2.774, 9.55, 11.371], [2.301, 6.176, 9.523], [7.62, 7.162, 7.683], [9.89, 1.242, 5.141], [4.726, 0.668, 8.467], [5.774, 10.154, 10.985], [3.359, 4.113, 10.566], [8.622, 8.436, 7.68], [0.249, 0.457, 10.29], [7.181, 6.973, 9.218], [4.022, 1.867, 9.361], [5.67, 6.977, 18.345], [9.582, 4.357, 8.924], [0.354, 4.46, 6.692], [3.161, 3.018, 14.994], [4.675, 0.869, 5.207], [4.265, 4.461, 6.376], [8.694, 2.974, 10.991], [3.661, 10.243, 5.812], [5.602, 5.637, 13.792], [8.454, 5.859, 7.099], [2.196, 6.038, 12.118], [5.608, 1.663, 7.544], [6.665, 3.525, 12.494], [6.298, 7.531, 6.796], [5.225, 1.844, 20.169], [6.735, 1.735, 23.787], [9.893, 7.156, 16.977], [5.296, 1.734, 22.261], [4.81, 8.903, 18.341], [10.552, 5.229, 22.257], [6.409, 10.483, 21.974], [9.179, 5.228, 23.725], [3.883, 6.989, 21.782], [10.547, 1.733, 22.258], [6.535, 3.418, 18.208], [5.294, 8.735, 22.267], [3.881, 10.487, 21.779], [7.882, 10.482, 23.359], [9.141, 3.474, 21.774], [2.031, 6.785, 20.001], [7.885, 6.981, 23.36], [7.885, 3.478, 23.357], [9.157, 3.311, 18.743], [8.35, 5.58, 19.388], [3.923, 8.739, 23.739], [10.132, 5.281, 18.286], [1.347, 6.709, 18.186], [9.135, 6.984, 21.775], [1.979, 10.225, 19.721], [7.52, 10.398, 19.784], [1.483, 8.734, 23.786], [8.551, 4.917, 16.754], [2.632, 6.984, 23.364], [2.131, 3.796, 16.679], [6.418, 3.482, 21.966], [1.038, 3.741, 18.3], [7.79, 1.724, 20.367], [4.958, 1.658, 18.321], [1.168, 3.481, 21.966], [6.74, 5.23, 23.787], [7.618, 3.617, 20.031], [7.134, 10.082, 15.215], [7.434, 2.755, 15.837], [2.634, 3.481, 23.36], [0.959, 1.979, 16.521], [0.611, 8.74, 20.082], [1.161, 6.983, 21.973], [5.866, 8.803, 20.167], [1.159, 10.484, 21.973], [4.766, 5.005, 18.404], [2.63, 10.485, 23.363], [9.175, 8.733, 23.73], [0.363, 5.517, 20.19], [0.896, 0.152, 15.756], [3.925, 1.734, 23.736], [3.89, 3.48, 21.778], [10.457, 1.87, 18.401], [6.41, 6.984, 21.976], [1.488, 5.231, 23.786], [10.546, 8.734, 22.259], [5.301, 5.231, 22.263], [9.513, 9.66, 15.944], [4.655, 8.374, 16.277], [8.319, 8.467, 19.366], [9.131, 10.484, 21.772], [3.797, 3.259, 17.84], [0.868, 1.448, 20.065], [6.735, 8.733, 23.79], [6.198, 10.468, 18.2], [3.155, 8.463, 19.415], [1.482, 1.737, 23.788], [0.957, 10.295, 17.912], [7.038, 6.983, 19.87], [3.341, 5.443, 19.586], [3.928, 5.232, 23.732], [9.175, 1.728, 23.732], [3.543, 9.064, 14.858], [3.338, 5.604, 16.674], [7.997, 7.724, 15.138], [4.882, 1.427, 16.05], [3.179, 7.083, 14.37], [2.87, 0.551, 14.833], [2.28, 8.688, 12.688], [0.603, 6.989, 14.129], [6.628, 1.448, 14.774], [4.862, 1.597, 13.676], [4.868, 6.31, 15.457], [0.18, 0.737, 13.952], [9.918, 8.841, 18.214], [1.879, 8.904, 15.804], [1.584, 6.877, 16.243], [8.824, 9.438, 13.538], [4.29, 10.096, 11.717], [3.912, 1.72, 14.858], [9.358, 6.075, 15.201], [9.047, 0.307, 18.513], [8.346, 9.171, 15.022], [0.69, 5.061, 16.018]]}, "run_times": ["melt and quench of 2 cells with the learned potential PET-MAD, 64 runs (166 atoms): 2,189 to 5,757 s each on 4 vCPUs (AMD EPYC, Intel Xeon).", "r²SCAN relaxation, 128 runs (166 atoms): 149 to 872 s each on 16 vCPUs (AMD EPYC, Intel Xeon).", "HSE06 single point, 4 runs (166 atoms): 520 to 951 s each on 16 vCPUs (AMD EPYC, Intel Xeon)."]}